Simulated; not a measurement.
{"formula": "Sr2NiRhZn6", "space_group": "Fm-3m", "property": "relaxed structure and formation energy", "method": {"name": "r²SCAN", "program": "dft", "known_error": "On alloys and other crystals with few anions or none in our tests, it missed measured formation enthalpies by 0.05 eV per atom and volumes by 1.5% on average. Its competing phases and elements may have used any of our builds. Put on one zero, their energies agreed within 0.13 meV per atom in nine of ten, but about one magnetic run in fifty ended in another state."}, "notes": ["A learned potential took the relaxation's first steps, and DFT finished it. No distortion of lower symmetry was looked for, except any that an order of spins or orbitals brings, so the crystal may be unstable against one.", "The hull is built from a list of measured and predicted phases of these elements, in the same method. Most of those were relaxed by a learned potential and then loosely by DFT, which in a few left the potential's cell as it was.", "In our tests the cohesive energies of 22 transition metals missed by 0.4 eV per atom on average, and a compound carries its elements' errors in proportion.", "The states at the Fermi level are averaged over about 0.1 eV.", "Our list of phases has no other structure of this formula, so none was compared."], "values": {"formation_energy_eV_per_atom": -0.279, "energy_above_hull_meV_per_atom": 46, "cohesive_energy_eV_per_atom": 2.53, "band_gap_eV": 0.0, "states_at_fermi_level_per_eV_per_atom": 0.3, "unenhanced_sommerfeld_coefficient_mJ_per_K2_per_mol_of_atoms": 0.71, "density_g_per_cm3": 5.82, "volume_Å3_per_atom": 20.8, "magnetic_order": "none", "dimensions_of_bonding": 3, "is_polar": false, "nearest_neighbours_Å": {"Ni–Zn": 2.29, "Rh–Zn": 2.41, "Sr–Zn": 3.33}, "neighbours": {"Sr": "12 Zn at 3.33 Å [cuboctahedron]", "Ni": "6 Zn at 2.29 Å [octahedron]", "Rh": "6 Zn at 2.41 Å [octahedron]", "Zn": "1 Ni at 2.29 Å, 1 Rh at 2.41 Å (Ni–Zn–Rh 180°), 4 Zn at 3.24 Å and 4 Sr at 3.33 Å"}, "lowest_mixture_of_other_formulas": [{"formula": "SrRhZn2", "space_group": "Pnma", "share_of_atoms": 0.4, "formation_energy_eV_per_atom": -0.416, "structure_is_from": "Alexandria"}, {"formula": "SrZn5", "space_group": "Pnma", "share_of_atoms": 0.3, "formation_energy_eV_per_atom": -0.26, "structure_is_from": "the Materials Project"}, {"formula": "SrNi2Zn3", "space_group": "Cmcm", "share_of_atoms": 0.3, "formation_energy_eV_per_atom": -0.267, "structure_is_from": "OQMD"}], "energy_above_that_mixture_meV_per_atom": 46}, "structure": {"cell": {"a": 9.405}, "sites": [["Sr", "8c", 0.25, 0.25, 0.25], ["Ni", "4a", 0, 0, 0], ["Rh", "4b", 0.5, 0.5, 0.5], ["Zn", "24e", 0.2437, 0, 0]], "relaxed_in": "r²SCAN", "before_relaxation": {"source": "a calculated one from the Alexandria database", "space_group": "Fm-3m", "cell": {"a": 9.537}, "sites": [["Sr", "8c", 0.25, 0.25, 0.25], ["Ni", "4a", 0, 0, 0], ["Rh", "4b", 0.5, 0.5, 0.5], ["Zn", "24e", 0.2439, 0, 0]]}}, "notes_on_the_results": {"notes": ["The formation energy is relative to fcc Sr (ferromagnetic in r²SCAN, unlike the real metal; the moments lower that metal by about 8 meV per Sr atom), ferromagnetic fcc Ni, fcc Rh and hcp Zn.", "No lower state came from starting with parallel spins."]}, "run_times": {"relaxation_and_ground_state": ["The learned potential PET-OMat, first guess at the structure, which DFT may not use (10 atoms): 13 s on 4 vCPUs (AMD EPYC).", "r²SCAN single point, 5 runs (10 atoms): from 7 s (6×6×6 k-mesh, light settings) to 12 s (6×6×6 k-mesh, spin-polarised, light settings) on 4 vCPUs (AMD EPYC), summing to 47 s.", "r²SCAN relaxation (10 atoms, 6×6×6 k-mesh, 5 steps): 14 s on 4 vCPUs (AMD EPYC).", "r²SCAN single point with band energies (10 atoms, 6×6×6 k-mesh, bands at 45 k-points): 14 s on 4 vCPUs (AMD EPYC).", "Together these used 5.9 vCPU-minutes."]}}